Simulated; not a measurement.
{"formula": "YCu6Au6", "space_group": "Immm", "property": "relaxed structure and formation energy", "method": {"name": "r²SCAN", "program": "dft", "known_error": "On alloys and other crystals with few anions or none in our tests, it missed measured formation enthalpies by 0.05 eV per atom and volumes by 1.5% on average. Its competing phases and elements may have used any of our builds. Put on one zero, their energies agreed within 0.13 meV per atom in nine of ten, but about one magnetic run in fifty ended in another state."}, "notes": ["A learned potential took the relaxation's first steps, and DFT finished it. No distortion of lower symmetry was looked for, except any that an order of spins or orbitals brings, so the crystal may be unstable against one.", "The values with spin–orbit coupling rest on a further run, with no atom moved. All the others leave it out.", "The hull is built from a list of measured and predicted phases of these elements, in the same method. Most of those were relaxed by a learned potential and then loosely by DFT, which in a few left the potential's cell as it was.", "In our tests the cohesive energies of 22 transition metals missed by 0.4 eV per atom on average, and a compound carries its elements' errors in proportion.", "The states at the Fermi level are averaged over about 0.1 eV.", "A label such as Cu1 counts that element's sites, in the structure's order.", "The formation energy is relative to hcp Y (ferromagnetic in r²SCAN, unlike the real metal; the moments lower that metal by about 40 meV per Y atom), fcc Cu and fcc Au.", "Our list of phases has no other structure of this formula, so none was compared."], "structure": {"cell": {"a": 5.11, "b": 8.898, "c": 8.906}, "sites": [["Y", "2a", 0, 0, 0], ["Cu", "4j", 0.5, 0, 0.2382], ["Cu", "8k", 0.25, 0.25, 0.25], ["Au", "4g", 0, 0.3413, 0], ["Au", "4h", 0, 0.3156, 0.5], ["Au", "4i", 0, 0, 0.335]], "relaxed_in": "r²SCAN", "before_relaxation": {"source": "a calculated one from the Alexandria database", "space_group": "Immm", "cell": {"a": 5.163, "b": 8.999, "c": 9.024}, "sites": [["Y", "2a", 0, 0, 0], ["Cu", "4j", 0.5, 0, 0.2372], ["Cu", "8k", 0.25, 0.25, 0.25], ["Au", "4g", 0, 0.3415, 0], ["Au", "4h", 0, 0.3156, 0.5], ["Au", "4i", 0, 0, 0.3356]]}}, "values": {"formation_energy_eV_per_atom": -0.268, "energy_above_hull_meV_per_atom": 0, "cohesive_energy_eV_per_atom": 3.96, "band_gap_eV": 0.0, "states_at_fermi_level_per_eV_per_atom": 0.32, "unenhanced_sommerfeld_coefficient_mJ_per_K2_per_mol_of_atoms": 0.75, "density_g_per_cm3": 13.55, "volume_Å3_per_atom": 15.58, "magnetic_order": "none", "formation_energy_with_spin_orbit_eV_per_atom": -0.274, "band_gap_with_spin_orbit_eV": 0.0, "states_at_fermi_level_with_spin_orbit_per_eV_per_atom": 0.33, "dimensions_of_bonding": 3, "is_polar": false, "nearest_neighbours_Å": {"Cu–Cu": 2.55, "Cu–Au": 2.63, "Y–Au": 2.98}, "neighbours": {"Y": "8 Au (2 at 2.98 and 6 at 3.04 Å) and 12 Cu (4 at 3.32 and 8 at 3.40 Å)", "Cu1": "4 Cu at 2.57 Å, 6 Au (2 at 2.68, 2 at 2.70 and 2 at 2.73 Å) and 2 Y at 3.32 Å [distorted icosahedron]", "Cu2": "4 Cu (2 at 2.55 and 2 at 2.57 Å), 6 Au (2 at 2.63, 2 at 2.67 and 2 at 2.69 Å) and 2 Y at 3.40 Å [icosahedron]", "Au1": "6 Cu (4 at 2.69 and 2 at 2.73 Å), 7 Au (1 at 2.83, 2 at 2.91 and 4 at 3.27 Å) and 1 Y at 3.04 Å", "Au2": "6 Cu (4 at 2.63 and 2 at 2.68 Å), 5 Au (2 at 2.91, 2 at 3.17 and 1 at 3.28 Å) and 2 Y at 3.04 Å", "Au3": "6 Cu (4 at 2.67 and 2 at 2.70 Å), 7 Au (1 at 2.94, 2 at 3.17 and 4 at 3.27 Å) and 1 Y at 2.98 Å"}, "lowest_mixture_of_other_formulas": [{"formula": "Cu3Au", "space_group": "Pm-3m", "share_of_atoms": 0.462, "formation_energy_eV_per_atom": -0.041, "structure_is_from": "the Materials Project"}, {"formula": "YAu3", "space_group": "Pmmn", "share_of_atoms": 0.308, "formation_energy_eV_per_atom": -0.759, "structure_is_from": "the Materials Project"}, {"formula": "CuAu", "space_group": "P4/mmm", "share_of_atoms": 0.231, "formation_energy_eV_per_atom": -0.055, "structure_is_from": "the Materials Project"}], "energy_above_that_mixture_meV_per_atom": -2}, "notes_on_the_results": {"notes": ["The relaxed crystal is itself among the listed phases, one from Alexandria.", "No lower state came from starting with parallel spins."]}, "run_times": {"relaxation_and_ground_state": ["The learned potential PET-MAD, first guess at the structure, which DFT may not use (13 atoms): 10 s on 4 vCPUs (Intel Xeon).", "r²SCAN single point, 4 runs (13 atoms): from 14 s (160 k-points, light settings) to 27 s (160 k-points, spin-polarised, light settings) on 4 vCPUs (AMD EPYC), summing to 82 s.", "r²SCAN single point (13 atoms, 500 k-points): 15 s on 16 vCPUs (AMD EPYC).", "r²SCAN relaxation (13 atoms, 180 k-points, 4 steps): 11 s on 16 vCPUs (AMD EPYC).", "r²SCAN single point with band energies (13 atoms, 256 k-points, bands at 233 k-points): 23 s on 16 vCPUs (AMD EPYC).", "r²SCAN single point with density of states (13 atoms, 144 k-points, 1,152-point k-mesh for the density of states): 18 s on 16 vCPUs (AMD EPYC).", "r²SCAN+SOC single point with density of states (13 atoms, 144 k-points, 1,152-point k-mesh for the density of states): 71 s on 16 vCPUs (AMD EPYC).", "Together these used 43 vCPU-minutes."]}}